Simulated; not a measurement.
{"formula": "SrAg5Sn2", "space_group": "Immm", "property": "Mössbauer parameters", "of": {"nucleus": "119Sn"}, "method": {"name": "r²SCAN", "program": "dft", "known_error": "In our tests its isomer shifts missed 27 measured ones by 0.12 mm/s on average, and its splittings were typically a quarter off, and too large for tin(II)."}, "notes": ["The parameters are for atoms at rest. Velocities are for the γ ray of 23.87 keV. The splitting has the sign of eQVzz, for the excited level's tabulated quadrupole moment Q of −132 mb (Stone, IAEA, INDC(NDS)-0833, 2021).", "The isomer shift is against CaSnO₃ or SnO₂, from the density at the nucleus by a straight line that is fitted to the measured shifts of 27 sites. How well it ranks similar crystals hasn't been tested.", "Spin–orbit coupling is left out, which can move the gradients at and beside Sn. In our tests it moved some heavy elements' by next to nothing, and Bi's in Bi₂Se₃ by over half."], "values": {"sites": {"Sn": {"isomer_shift_mm_per_s": 1.96, "quadrupole_splitting_mm_per_s": 0.65, "Vzz_1e21_V_per_m2": -7.58, "asymmetry": 0.42, "Vzz_axis": "along c (towards a neighbouring Ag)"}}}, "structure": {"cell": {"a": 4.45, "b": 7.722, "c": 10.69}, "sites": [["Sr", "2a", 0, 0, 0], ["Ag", "2d", 0.5, 0, 0.5], ["Ag", "8l", 0, 0.1802, 0.366], ["Sn", "4j", 0.5, 0, 0.2439]], "relaxed_in": "r²SCAN", "starting_structure": "a calculated one from the Alexandria database"}, "ground_state": {"method": "r²SCAN", "program": "dft", "energy_above_hull_meV_per_atom": 86, "magnetic_order": "none"}, "notes_on_the_results": {"notes": ["By Löwdin's projections, Sn's valence shell holds 1.54 s and 3.27 p electrons, of which the p orbital along the axis of Vzz holds 1.15 electrons, and the two across it 1.06 each on average. These counts move charge from anions to cations, so they compare only between sites with like neighbours, and to about 0.03 electron. In our tests an imbalance of under 0.2 electron followed the gradient poorly. In a few test crystals an s electron was worth about +3.6 mm/s of shift, and a p electron −0.4."]}, "run_times": {"this_property": ["r²SCAN single point with electric field gradients, 2 runs (8 atoms): 8 s (1,080 k-points) and 19 s (2,304 k-points) on 16 vCPUs (AMD EPYC).", "r²SCAN single point (8 atoms, 540 k-points): 38 s on 4 vCPUs (AMD EPYC).", "Together these used 9.7 vCPU-minutes."]}}